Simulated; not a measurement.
{"material": "amorphous Hf₀.₇Si₀.₃O₂ on InGaAs₂", "family": "amorphous insulators on silicon, germanium and other cubic channels", "design": {"channel": "InGaAs2", "host": "Hf", "guest": "Si", "share": 0.3, "nitrogen": 0}, "what": "one periodic stack of amorphous Hf₀.₇Si₀.₃O₂ and InGaAs₂(001), with two interfaces", "formula": "Ga24Hf33In24As40O106Si14", "method": "A stack is periodic, with two abrupt interfaces on InGaAs₂(001), and has no native oxide, interlayer, hydrogen or fixed charge. Both of the channel's faces end in Ga and In. The insulator has just enough extra anions to take the electrons of the faces' cut bonds. The channel is an unstrained, ordered cell of eight atoms, and not a random alloy. The insulator was melted and quenched between the faces by the learned potential PET-MAD, with every mass set to 25 u, under restraints that keep the channel whole, its back bonds free of anions, the anions apart and the film unpolarised. Then r²SCAN relaxed it for up to about eight steps at one k-point, with the channel's inner planes held, and lined up the two sides by the potentials at their atoms. The insulator's edges are medians over 6 cells of the glass alone, which PET-MAD quenched and r²SCAN relaxed. They are from PBE0 with 1/ε∞ of exact exchange, in one snapshot of PET-MAD's zero-point and 300 K vibrations. The channel's edges are HSE06's at r²SCAN's lattice, with the valence edge raised as spin–orbit coupling raises r²SCAN's. The code is our DFT code, but for the channel's lattice and spin–orbit shift and the glass's ε∞, which are VASP's.", "check_against_measurements": {"summary": "This method failed its check, against internal photoemission from one group on 12 channels and photoemission from seven groups on silicon. Between channels, a change in the insulator's conduction edge over the channel's valence edge was 0.68 eV off (root mean square), where 0.5 was allowed and predicting no change gives 0.70. A change of insulator was 0.69 eV off for electrons, against 0.64, and 0.87 for holes, against 0.92. Without silica, both were about twice as far off as predicting no change. Against internal photoemission, the conduction edges of insulators other than silica lay 0.5 eV too low on silicon, on average, and 0.5 eV too high on germanium. Barriers for holes were 0.7 eV too high on average, and Al₂O₃'s and HfO₂'s on silicon 0.9 to 2.3 eV too high. Nine of the alloy channels weren't compared, SiGe among them. The channel's gap, which the barrier for electrons subtracts, is unchecked, as are the density, the permittivity and the bonds.", "properties": {}}, "caveats": ["The potential feels no long-range field, and it sets where the ions near the interface end up, and so the interface's dipole. Melting eight pairs again in r²SCAN moved their mean barriers by up to 0.7 eV, and the standard errors leave that out.", "A stack has a gap if r²SCAN gives it over 0.3 eV at its one k-point. The others are averaged in, and the mean is unsound if they are the majority.", "By our own rule, a cell is partly crystallised if its cations' strongest Bragg peak is over half a perfect crystal's. Glassy ones have 0.15 to 0.4 of it, and some lie between.", "The hybrid's gaps of these glasses can miss those of real films by about 2 eV either way. Silica's is 9.9 eV against a measured 8.9 (Afanas'ev and Stesmans, 2000)."], "against_photoemission": "This very pair wasn't compared. In the check's HfO₂ on InGaAs₂, the insulator's conduction edge over the channel's valence edge is within 0.1 eV of one group's measured value, and the barrier for holes is 0.55 eV above what follows from that group's gap of the insulator. This design may miss by another amount.", "this_stack": {"electron_barrier_ev": 3.458, "hole_barrier_ev": 2.922, "r2scan_gap_at_one_k_point_ev": 1.405}, "mean_of_all_stacks": {"electron_barrier_ev": 3.303, "hole_barrier_ev": 3.077, "percent_with_a_gap": 100.0}, "partly_crystallised": false, "strongest_bragg_peak_of_the_cations": 0.274, "mean_atom_of_the_channel_faces": {"bonds_to_insulator_anions": 2.188, "bonds_to_insulator_cations": 0.125, "bonds_along_the_face": 0.0, "share_with_under_four_bonds": 0.0}, "largest_force_left_ev_angstrom": 0.361, "quench_ps": 13.8, "structure_from_learned_potential": {"lattice_angstrom": [[11.782, 0.0, 0.0], [0.0, 11.782, 0.0], [0.0, 0.0, 32.301]], "sites_fractional": [["Ga", 0.0012, 0.9972, 0.4484], ["In", 0.2211, 0.2113, 0.4526], ["Ga", 0.9589, 0.4578, 0.4593], ["In", 0.2724, 0.7818, 0.4588], ["Ga", 0.5128, 0.9694, 0.4651], ["In", 0.7308, 0.2568, 0.4445], ["Ga", 0.5248, 0.519, 0.4592], ["In", 0.7827, 0.7822, 0.4524], ["As", 0.1046, 0.3659, 0.4123], ["As", 0.3968, 0.116, 0.4177], ["As", 0.1259, 0.8787, 0.4073], ["As", 0.3888, 0.6312, 0.4157], ["As", 0.6042, 0.3897, 0.4043], ["As", 0.8787, 0.1256, 0.4078], ["As", 0.6168, 0.8693, 0.4099], ["As", 0.8951, 0.6226, 0.4147], ["Ga", 0.9964, 0.2485, 0.3632], ["In", 0.2592, 0.0075, 0.3645], ["Ga", 0.0075, 0.7482, 0.3655], ["In", 0.25, 0.5011, 0.3688], ["Ga", 0.4956, 0.2487, 0.3651], ["In", 0.7466, 0.9981, 0.3635], ["Ga", 0.4981, 0.745, 0.3651], ["In", 0.7562, 0.5076, 0.3649], ["As", 0.1151, 0.125, 0.3191], ["As", 0.385, 0.375, 0.3191], ["As", 0.1151, 0.625, 0.3191], ["As", 0.385, 0.875, 0.3191], ["As", 0.6151, 0.125, 0.3191], ["As", 0.885, 0.375, 0.3191], ["As", 0.6151, 0.625, 0.3191], ["As", 0.885, 0.875, 0.3191], ["Ga", 0.0, 0.0, 0.2736], ["In", 0.25, 0.25, 0.2736], ["Ga", 0.0, 0.5, 0.2736], ["In", 0.25, 0.75, 0.2736], ["Ga", 0.5, 0.0, 0.2736], ["In", 0.75, 0.25, 0.2736], ["Ga", 0.5, 0.5, 0.2736], ["In", 0.75, 0.75, 0.2736], ["As", 0.1151, 0.375, 0.228], ["As", 0.385, 0.125, 0.228], ["As", 0.1151, 0.875, 0.228], ["As", 0.385, 0.625, 0.228], ["As", 0.6151, 0.375, 0.228], ["As", 0.885, 0.125, 0.228], ["As", 0.6151, 0.875, 0.228], ["As", 0.885, 0.625, 0.228], ["Ga", 0.0, 0.25, 0.1824], ["In", 0.25, 0.0, 0.1824], ["Ga", 0.0, 0.75, 0.1824], ["In", 0.25, 0.5, 0.1824], ["Ga", 0.5, 0.25, 0.1824], ["In", 0.75, 0.0, 0.1824], ["Ga", 0.5, 0.75, 0.1824], ["In", 0.75, 0.5, 0.1824], ["As", 0.1151, 0.125, 0.1368], ["As", 0.385, 0.375, 0.1368], ["As", 0.1151, 0.625, 0.1368], ["As", 0.385, 0.875, 0.1368], ["As", 0.6151, 0.125, 0.1368], ["As", 0.885, 0.375, 0.1368], ["As", 0.6151, 0.625, 0.1368], ["As", 0.885, 0.875, 0.1368], ["Ga", 0.0054, 0.9969, 0.0947], ["In", 0.2568, 0.2413, 0.0905], ["Ga", 0.0071, 0.493, 0.092], ["In", 0.2469, 0.7545, 0.0875], ["Ga", 0.4943, 0.0029, 0.0917], ["In", 0.7449, 0.2565, 0.0906], ["Ga", 0.4971, 0.5064, 0.0914], ["In", 0.7534, 0.7433, 0.0902], ["As", 0.1191, 0.3648, 0.0455], ["As", 0.3891, 0.1223, 0.04], ["As", 0.1189, 0.8981, 0.044], ["As", 0.3789, 0.618, 0.0387], ["As", 0.6253, 0.4015, 0.047], ["As", 0.8899, 0.1212, 0.0517], ["As", 0.6088, 0.8762, 0.0496], ["As", 0.8963, 0.6149, 0.0469], ["Ga", 0.9951, 0.2402, 0.003], ["In", 0.2214, 0.0435, 0.9852], ["Ga", 0.9841, 0.7707, 0.0084], ["In", 0.2734, 0.4526, 0.9956], ["Ga", 0.5153, 0.2699, 0.0069], ["In", 0.7678, 0.9846, 0.0107], ["Ga", 0.5235, 0.7343, 0.0025], ["In", 0.7619, 0.5205, 0.9916], ["O", 0.7273, 0.9784, 0.9478], ["O", 0.0765, 0.7296, 0.9668], ["O", 0.8223, 0.9287, 0.8072], ["Hf", 0.602, 0.3013, 0.7482], ["Hf", 0.9401, 0.6024, 0.5821], ["O", 0.4688, 0.4241, 0.4976], ["Hf", 0.8837, 0.2686, 0.8289], ["Hf", 0.629, 0.9428, 0.6114], ["O", 0.9993, 0.6634, 0.6368], ["Hf", 0.682, 0.2126, 0.6223], ["O", 0.8712, 0.8434, 0.6768], ["Si", 0.5523, 0.0159, 0.7505], ["O", 0.9802, 0.4909, 0.8817], ["O", 0.6514, 0.0634, 0.6494], ["Hf", 0.0532, 0.0932, 0.9044], ["Si", 0.6777, 0.1233, 0.5225], ["O", 0.988, 0.4467, 0.5161], ["O", 0.9625, 0.1457, 0.7987], ["Hf", 0.4899, 0.3969, 0.653], ["O", 0.1256, 0.9433, 0.9374], ["O", 0.8121, 0.1591, 0.5224], ["O", 0.8664, 0.3019, 0.9802], ["O", 0.6098, 0.8013, 0.6457], ["Hf", 0.5813, 0.1514, 0.8402], ["O", 0.1902, 0.5585, 0.6482], ["O", 0.7535, 0.7678, 0.5154], ["O", 0.6759, 0.0339, 0.8736], ["O", 0.0803, 0.1588, 0.9627], ["Hf", 0.8613, 0.33, 0.5389], ["Hf", 0.4195, 0.7938, 0.9024], ["Si", 0.1432, 0.8029, 0.9327], ["O", 0.2508, 0.2941, 0.8849], ["O", 0.488, 0.2246, 0.6345], ["O", 0.0045, 0.2512, 0.8792], ["Hf", 0.0614, 0.7852, 0.7527], ["Hf", 0.5805, 0.4225, 0.8492], ["O", 0.5581, 0.1447, 0.735], ["O", 0.209, 0.5071, 0.4977], ["O", 0.4425, 0.7397, 0.686], ["O", 0.8475, 0.5224, 0.7294], ["O", 0.8713, 0.6236, 0.8345], ["O", 0.3099, 0.6864, 0.5278], ["Si", 0.1224, 0.672, 0.6594], ["O", 0.0994, 0.6944, 0.8012], ["Hf", 0.5823, 0.7825, 0.7284], ["Hf", 0.7838, 0.6218, 0.7781], ["O", 0.4225, 0.7376, 0.6056], ["O", 0.4009, 0.3303, 0.9715], ["O", 0.5512, 0.5748, 0.6445], ["O", 0.6723, 0.3722, 0.6452], ["O", 0.645, 0.6016, 0.4814], ["O", 0.78, 0.1917, 0.9156], ["O", 0.7577, 0.384, 0.8526], ["O", 0.9495, 0.3515, 0.6974], ["Si", 0.2221, 0.429, 0.6335], ["O", 0.8992, 0.9116, 0.4789], ["O", 0.1847, 0.0685, 0.868], ["O", 0.705, 0.678, 0.7152], ["O", 0.8497, 0.8328, 0.987], ["Hf", 0.3981, 0.2764, 0.911], ["Si", 0.875, 0.3887, 0.7368], ["O", 0.0159, 0.258, 0.5579], ["Hf", 0.8535, 0.0527, 0.77], ["Si", 0.7737, 0.0537, 0.9096], ["Hf", 0.6769, 0.5093, 0.6003], ["O", 0.6092, 0.6414, 0.5641], ["O", 0.4082, 0.2042, 0.5526], ["O", 0.8349, 0.3663, 0.4769], ["Hf", 0.5209, 0.3248, 0.5403], ["O", 0.2336, 0.8829, 0.569], ["Hf", 0.0479, 0.6348, 0.8529], ["O", 0.536, 0.8001, 0.854], ["O", 0.7624, 0.9387, 0.5773], ["O", 0.4125, 0.1397, 0.8629], ["O", 0.0235, 0.9906, 0.5657], ["O", 0.7453, 0.1702, 0.8092], ["Hf", 0.8628, 0.6778, 0.6862], ["Si", 0.184, 0.6309, 0.5198], ["O", 0.4156, 0.4458, 0.8922], ["O", 0.4506, 0.9428, 0.7279], ["O", 0.4681, 0.7205, 0.7668], ["O", 0.5614, 0.2785, 0.8859], ["O", 0.6177, 0.2284, 0.4965], ["O", 0.9027, 0.0237, 0.8957], ["Si", 0.3441, 0.5265, 0.8601], ["O", 0.915, 0.4266, 0.5959], ["Hf", 0.3241, 0.8686, 0.6942], ["Hf", 0.1168, 0.3867, 0.8958], ["O", 0.3777, 0.6593, 0.866], ["O", 0.7985, 0.6041, 0.631], ["Si", 0.9318, 0.9617, 0.6924], ["O", 0.4286, 0.5036, 0.8202], ["Hf", 0.3904, 0.1153, 0.6023], ["O", 0.7538, 0.8107, 0.8864], ["O", 0.627, 0.1325, 0.5697], ["O", 0.0678, 0.6736, 0.7058], ["Si", 0.7517, 0.2839, 0.9522], ["Hf", 0.1476, 0.4023, 0.539], ["Hf", 0.7306, 0.7773, 0.9453], ["O", 0.6414, 0.2297, 0.9751], ["O", 0.6714, 0.748, 0.7935], ["O", 0.3598, 0.9331, 0.8808], ["O", 0.2127, 0.8489, 0.7358], ["O", 0.1012, 0.0819, 0.4811], ["O", 0.8518, 0.0663, 0.7064], ["O", 0.1069, 0.5902, 0.56], ["O", 0.0914, 0.7592, 0.8883], ["O", 0.5472, 0.2941, 0.8065], ["O", 0.3268, 0.3945, 0.6616], ["Hf", 0.5258, 0.6584, 0.8174], ["Hf", 0.3767, 0.8217, 0.5557], ["O", 0.817, 0.6304, 0.9354], ["O", 0.6347, 0.5723, 0.8729], ["Si", 0.508, 0.7051, 0.6419], ["O", 0.2989, 0.9902, 0.6509], ["O", 0.6565, 0.6631, 0.9885], ["O", 0.1597, 0.4396, 0.9487], ["O", 0.5174, 0.3971, 0.7131], ["O", 0.9238, 0.3778, 0.7842], ["O", 0.1221, 0.3352, 0.6376], ["O", 0.6336, 0.0096, 0.4992], ["Hf", 0.6878, 0.8795, 0.8376], ["O", 0.2029, 0.5176, 0.8605], ["O", 0.5385, 0.7985, 0.9476], ["O", 0.5147, 0.4271, 0.5892], ["O", 0.9844, 0.9385, 0.7403], ["O", 0.2535, 0.4237, 0.5849], ["Hf", 0.8885, 0.8969, 0.5422], ["O", 0.0315, 0.9884, 0.6588], ["O", 0.5532, 0.015, 0.8019], ["O", 0.848, 0.2031, 0.619], ["O", 0.3236, 0.1114, 0.9323], ["O", 0.4044, 0.8832, 0.4934], ["O", 0.7942, 0.5582, 0.5463], ["O", 0.7362, 0.4166, 0.9365], ["O", 0.6406, 0.5233, 0.7949], ["O", 0.4698, 0.9665, 0.5859], ["Hf", 0.1536, 0.9506, 0.6181], ["Hf", 0.1077, 0.1265, 0.5422], ["Si", 0.6959, 0.6449, 0.5257], ["O", 0.126, 0.7195, 0.4885], ["O", 0.9434, 0.7569, 0.5621], ["Si", 0.3141, 0.0593, 0.8842], ["O", 0.8974, 0.7249, 0.7507], ["O", 0.2049, 0.2575, 0.5142], ["O", 0.6591, 0.9341, 0.7394], ["O", 0.2782, 0.7759, 0.9367], ["Hf", 0.8003, 0.5307, 0.8853], ["O", 0.2149, 0.1053, 0.5907], ["Hf", 0.9588, 0.3148, 0.6389], ["O", 0.1918, 0.7906, 0.6509], ["O", 0.7622, 0.311, 0.736], ["O", 0.7027, 0.3516, 0.5638]]}, "structure_after_r2scan": {"lattice_angstrom": [[11.782, 0.0, 0.0], [0.0, 11.782, 0.0], [0.0, 0.0, 32.301]], "sites_fractional": [["Ga", 0.9958, 0.9961, 0.4485], ["In", 0.218, 0.2133, 0.4555], ["Ga", 0.9644, 0.4646, 0.4652], ["In", 0.2651, 0.7771, 0.4587], ["Ga", 0.5067, 0.9716, 0.4634], ["In", 0.7333, 0.256, 0.4484], ["Ga", 0.5201, 0.5183, 0.4582], ["In", 0.7779, 0.7797, 0.452], ["As", 0.1026, 0.3673, 0.4147], ["As", 0.394, 0.1207, 0.4185], ["As", 0.123, 0.879, 0.4075], ["As", 0.3868, 0.632, 0.4146], ["As", 0.6067, 0.3866, 0.4058], ["As", 0.8764, 0.127, 0.4084], ["As", 0.6137, 0.8683, 0.4096], ["As", 0.8969, 0.6224, 0.4159], ["Ga", 0.9967, 0.2497, 0.3642], ["In", 0.2592, 0.0082, 0.3653], ["Ga", 0.0062, 0.7478, 0.3657], ["In", 0.2482, 0.4995, 0.3695], ["Ga", 0.4972, 0.2496, 0.3654], ["In", 0.7456, 0.9975, 0.364], ["Ga", 0.4974, 0.7447, 0.3646], ["In", 0.7569, 0.5073, 0.366], ["As", 0.1151, 0.125, 0.3191], ["As", 0.385, 0.375, 0.3191], ["As", 0.1151, 0.625, 0.3191], ["As", 0.385, 0.875, 0.3191], ["As", 0.6151, 0.125, 0.3191], ["As", 0.885, 0.375, 0.3191], ["As", 0.6151, 0.625, 0.3191], ["As", 0.885, 0.875, 0.3191], ["Ga", 0.0, 0.0, 0.2736], ["In", 0.25, 0.25, 0.2736], ["Ga", 0.0, 0.5, 0.2736], ["In", 0.25, 0.75, 0.2736], ["Ga", 0.5, 0.0, 0.2736], ["In", 0.75, 0.25, 0.2736], ["Ga", 0.5, 0.5, 0.2736], ["In", 0.75, 0.75, 0.2736], ["As", 0.1151, 0.375, 0.228], ["As", 0.385, 0.125, 0.228], ["As", 0.1151, 0.875, 0.228], ["As", 0.385, 0.625, 0.228], ["As", 0.6151, 0.375, 0.228], ["As", 0.885, 0.125, 0.228], ["As", 0.6151, 0.875, 0.228], ["As", 0.885, 0.625, 0.228], ["Ga", 0.0, 0.25, 0.1824], ["In", 0.25, 0.0, 0.1824], ["Ga", 0.0, 0.75, 0.1824], ["In", 0.25, 0.5, 0.1824], ["Ga", 0.5, 0.25, 0.1824], ["In", 0.75, 0.0, 0.1824], ["Ga", 0.5, 0.75, 0.1824], ["In", 0.75, 0.5, 0.1824], ["As", 0.1151, 0.125, 0.1368], ["As", 0.385, 0.375, 0.1368], ["As", 0.1151, 0.625, 0.1368], ["As", 0.385, 0.875, 0.1368], ["As", 0.6151, 0.125, 0.1368], ["As", 0.885, 0.375, 0.1368], ["As", 0.6151, 0.625, 0.1368], ["As", 0.885, 0.875, 0.1368], ["Ga", 0.0054, 0.9972, 0.0939], ["In", 0.2558, 0.242, 0.0896], ["Ga", 0.0066, 0.4933, 0.0914], ["In", 0.2482, 0.7526, 0.0868], ["Ga", 0.4935, 0.0038, 0.0908], ["In", 0.7449, 0.2563, 0.0904], ["Ga", 0.4974, 0.5057, 0.0903], ["In", 0.7534, 0.743, 0.0899], ["As", 0.116, 0.3642, 0.0442], ["As", 0.3874, 0.1216, 0.0387], ["As", 0.1205, 0.8972, 0.0434], ["As", 0.3786, 0.6152, 0.0375], ["As", 0.6269, 0.4005, 0.046], ["As", 0.8878, 0.1199, 0.0507], ["As", 0.6085, 0.8749, 0.0487], ["As", 0.8938, 0.6133, 0.0461], ["Ga", 0.9919, 0.238, 0.0012], ["In", 0.2197, 0.0409, 0.9833], ["Ga", 0.9863, 0.7676, 0.0084], ["In", 0.2729, 0.4478, 0.9938], ["Ga", 0.5143, 0.2696, 0.0057], ["In", 0.7678, 0.9813, 0.009], ["Ga", 0.5255, 0.7309, 0.0016], ["In", 0.7632, 0.5158, 0.9893], ["O", 0.7288, 0.9739, 0.9461], ["O", 0.0793, 0.7256, 0.9671], ["O", 0.8235, 0.9298, 0.805], ["Hf", 0.6153, 0.3171, 0.7477], ["Hf", 0.9426, 0.5885, 0.579], ["O", 0.4605, 0.4264, 0.4969], ["Hf", 0.8895, 0.2665, 0.8248], ["Hf", 0.6218, 0.9411, 0.6089], ["O", 0.0049, 0.6369, 0.6356], ["Hf", 0.6738, 0.2075, 0.6231], ["O", 0.8805, 0.8341, 0.675], ["Si", 0.5557, 0.0207, 0.7462], ["O", 0.9857, 0.4881, 0.8805], ["O", 0.6443, 0.0551, 0.6488], ["Hf", 0.0522, 0.0894, 0.9029], ["Si", 0.6693, 0.1216, 0.5222], ["O", 0.9818, 0.456, 0.525], ["O", 0.9633, 0.1449, 0.7934], ["Hf", 0.4817, 0.3921, 0.6526], ["O", 0.1272, 0.9373, 0.9362], ["O", 0.8027, 0.1629, 0.5199], ["O", 0.8614, 0.3008, 0.9797], ["O", 0.597, 0.8004, 0.6466], ["Hf", 0.5801, 0.1435, 0.8366], ["O", 0.2173, 0.5732, 0.6463], ["O", 0.7537, 0.7599, 0.5152], ["O", 0.6782, 0.0282, 0.871], ["O", 0.0759, 0.1538, 0.9614], ["Hf", 0.8482, 0.3313, 0.5409], ["Hf", 0.4203, 0.7918, 0.9017], ["Si", 0.145, 0.7967, 0.9321], ["O", 0.2578, 0.2917, 0.8817], ["O", 0.4827, 0.2204, 0.6326], ["O", 0.0092, 0.2465, 0.8762], ["Hf", 0.0639, 0.7828, 0.7506], ["Hf", 0.5896, 0.4134, 0.8431], ["O", 0.5788, 0.1501, 0.7338], ["O", 0.1976, 0.496, 0.4993], ["O", 0.4267, 0.7391, 0.683], ["O", 0.856, 0.5128, 0.7215], ["O", 0.8809, 0.6139, 0.8312], ["O", 0.3059, 0.6867, 0.5227], ["Si", 0.1265, 0.6709, 0.6567], ["O", 0.1078, 0.7001, 0.8003], ["Hf", 0.5846, 0.7844, 0.7187], ["Hf", 0.7903, 0.6064, 0.7745], ["O", 0.4174, 0.7351, 0.6015], ["O", 0.4025, 0.3302, 0.9695], ["O", 0.5427, 0.5739, 0.6452], ["O", 0.6617, 0.368, 0.6456], ["O", 0.6387, 0.6011, 0.4813], ["O", 0.7809, 0.1865, 0.9152], ["O", 0.7669, 0.3793, 0.852], ["O", 0.967, 0.339, 0.6925], ["Si", 0.233, 0.4464, 0.6271], ["O", 0.8954, 0.9083, 0.4791], ["O", 0.1846, 0.0668, 0.8669], ["O", 0.7105, 0.6768, 0.7162], ["O", 0.8521, 0.8298, 0.9864], ["Hf", 0.4044, 0.275, 0.9083], ["Si", 0.885, 0.3792, 0.7303], ["O", 0.0016, 0.256, 0.5622], ["Hf", 0.8484, 0.0534, 0.7667], ["Si", 0.7735, 0.0497, 0.9074], ["Hf", 0.6764, 0.5048, 0.6019], ["O", 0.6083, 0.6385, 0.5651], ["O", 0.4025, 0.2017, 0.5516], ["O", 0.8411, 0.3682, 0.4789], ["Hf", 0.5092, 0.3288, 0.5405], ["O", 0.2272, 0.8832, 0.5656], ["Hf", 0.0552, 0.6305, 0.85], ["O", 0.5347, 0.8059, 0.8518], ["O", 0.7596, 0.9259, 0.5776], ["O", 0.4152, 0.1336, 0.8632], ["O", 0.0151, 0.9845, 0.5649], ["O", 0.7482, 0.1721, 0.8077], ["Hf", 0.8682, 0.6674, 0.6837], ["Si", 0.1812, 0.624, 0.5185], ["O", 0.4203, 0.4428, 0.8889], ["O", 0.4534, 0.9525, 0.7211], ["O", 0.4887, 0.7247, 0.7631], ["O", 0.5662, 0.2753, 0.8824], ["O", 0.6065, 0.2277, 0.4977], ["O", 0.9028, 0.0193, 0.8938], ["Si", 0.351, 0.5239, 0.8568], ["O", 0.8814, 0.4214, 0.5995], ["Hf", 0.322, 0.8764, 0.6917], ["Hf", 0.1223, 0.3817, 0.8922], ["O", 0.3829, 0.6569, 0.8648], ["O", 0.7929, 0.6073, 0.6305], ["Si", 0.9319, 0.9564, 0.6907], ["O", 0.4374, 0.5069, 0.8168], ["Hf", 0.3812, 0.1126, 0.6014], ["O", 0.7598, 0.8041, 0.8857], ["O", 0.6286, 0.117, 0.5706], ["O", 0.0764, 0.6727, 0.7035], ["Si", 0.7487, 0.2814, 0.9503], ["Hf", 0.1475, 0.3995, 0.5461], ["Hf", 0.7339, 0.773, 0.9448], ["O", 0.6374, 0.2278, 0.9728], ["O", 0.6868, 0.7242, 0.8002], ["O", 0.356, 0.9301, 0.8823], ["O", 0.213, 0.8537, 0.7334], ["O", 0.0945, 0.0833, 0.4809], ["O", 0.8469, 0.0574, 0.7035], ["O", 0.1136, 0.5935, 0.5619], ["O", 0.0928, 0.7507, 0.888], ["O", 0.5431, 0.2844, 0.8035], ["O", 0.3137, 0.3787, 0.6577], ["Hf", 0.5279, 0.665, 0.817], ["Hf", 0.3705, 0.8235, 0.5526], ["O", 0.8154, 0.624, 0.9338], ["O", 0.6426, 0.5694, 0.8624], ["Si", 0.4952, 0.7018, 0.6398], ["O", 0.2926, 0.9949, 0.6474], ["O", 0.6586, 0.6598, 0.9881], ["O", 0.1613, 0.4275, 0.9463], ["O", 0.5108, 0.3907, 0.7121], ["O", 0.9264, 0.3766, 0.7793], ["O", 0.1111, 0.3815, 0.6179], ["O", 0.6285, 0.0086, 0.4976], ["Hf", 0.6969, 0.8692, 0.8363], ["O", 0.2097, 0.5139, 0.8568], ["O", 0.5399, 0.7934, 0.9464], ["O", 0.5109, 0.4287, 0.5898], ["O", 0.9831, 0.9342, 0.7386], ["O", 0.281, 0.4412, 0.5801], ["Hf", 0.8833, 0.8839, 0.5422], ["O", 0.0286, 0.9921, 0.6571], ["O", 0.5473, 0.0157, 0.7975], ["O", 0.8393, 0.2005, 0.6187], ["O", 0.3204, 0.1109, 0.9319], ["O", 0.3993, 0.8842, 0.4913], ["O", 0.7873, 0.5471, 0.545], ["O", 0.7339, 0.4133, 0.934], ["O", 0.6609, 0.4745, 0.784], ["O", 0.4609, 0.9649, 0.5839], ["Hf", 0.1462, 0.9493, 0.6156], ["Hf", 0.0917, 0.1249, 0.5422], ["Si", 0.6917, 0.6387, 0.5259], ["O", 0.117, 0.7058, 0.4861], ["O", 0.9388, 0.7455, 0.5636], ["Si", 0.313, 0.0576, 0.884], ["O", 0.9051, 0.71, 0.7499], ["O", 0.1923, 0.2566, 0.5172], ["O", 0.659, 0.9292, 0.7378], ["O", 0.2802, 0.7679, 0.9358], ["Hf", 0.8074, 0.5277, 0.8818], ["O", 0.2034, 0.1078, 0.5886], ["Hf", 0.9605, 0.3064, 0.6332], ["O", 0.1825, 0.7957, 0.6472], ["O", 0.7738, 0.2997, 0.7284], ["O", 0.689, 0.3415, 0.5643]]}, "definitions": "The barrier for holes is the channel's valence edge less the insulator's, and that for electrons is the insulator's conduction edge less the channel's. By our own rule, the glass's valence edge passes over one filled level for every 20 anions, which in oxides usually puts it 0.2 to 0.7 eV under the highest, and with nitrogen can put it further. Its conduction edge passes over up to as many empty levels that are spread over fewer than ten atoms.", "run_times": ["r²SCAN and HSE06 on the channel's crystal in our DFT code (8 atoms): 279 s on 16 vCPUs (AMD EPYC).", "melt, quench and vibrations of the glass with PET-MAD, 6 runs (102 atoms): 1,969 to 2,621 s each on 4 vCPUs (AMD EPYC).", "r²SCAN relaxation of the glass in our DFT code, 6 runs (102 atoms): 174 to 953 s each on 16 vCPUs (AMD EPYC, Intel Xeon).", "levels of the glass in our DFT code, once with HSE06 and twice with dielectric-dependent PBE0, 6 runs (102 atoms): 341 to 704 s each on 16 vCPUs (AMD EPYC, Intel Xeon).", "melt and quench of the insulator on the channel with PET-MAD, 10 runs (241 atoms): 587 to 2,357 s each on 16 vCPUs (AMD EPYC, Intel Xeon).", "r²SCAN relaxation of the stack in our DFT code, 10 runs (241 atoms): 244 to 782 s each on 16 vCPUs (AMD EPYC, Intel Xeon)."]}